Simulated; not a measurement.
{"formula": "Ag2MgSnS4", "space_group": "I-4", "property": "point defect", "of": {"defect": "Tm on Ag's site", "site": ["Ag", "2c", 0, 0.5, 0.25]}, "method": {"name": "HSE06 supercell at one k-point, with the atoms held where r²SCAN left them after a search in PBEsol, and corrected for its size, with the 4f electrons of Tm held in the core, as many as Tm³⁺ has", "program": "VASP 6.6.1, with our DFT code for the band gap and the permittivities, and pydefect 0.10.1 for the correction", "known_error": "This sort of defect wasn't checked systematically, but donors' levels deeper than 0.1 eV were 0.3 eV from measured ones on average, and anion vacancies' 0.5 eV; any level at which the 4f shell of Tm gains or loses an electron is missing, and so is any charge that needs one."}, "notes": ["VASP then ran HSE06 on four of the defect's structures and on the perfect cell, with the atoms held. Those are the states that were stable in r²SCAN or might become so, and the hybrid hasn't tested any other charge. The valence-band top is the perfect cell's highest level, moved by r²SCAN's step from its k-point to the true top, and the gap of 1.9 eV is HSE06's by our DFT code. These values leave out spin–orbit coupling, which hardly changes the ground state's gap.", "Only the nearest neighbours are listed, so longer bonds may be left out.", "The remaining notes are on the crystal's structure and ground state.", "r²SCAN puts Cu's and Ag's filled d levels too high, so such a compound's gap is typically 0.6 to 1.1 eV too narrow, and can close."], "caution": "Some of these results are doubtful; see the notes after them.", "values": {"host_band_gap_eV": 1.93, "stable_charges": null, "transition_levels": [{"charges": "+2/0", "above_valence_band_eV": null, "below_conduction_band_eV": null}]}, "structure": {"cell": {"a": 5.84, "c": 11.214}, "sites": [["Ag", "2a", 0, 0, 0], ["Ag", "2c", 0, 0.5, 0.25], ["Mg", "2b", 0, 0, 0.5], ["Sn", "2d", 0, 0.5, 0.75], ["S", "8g", 0.2306, 0.254, 0.6254]], "relaxed_in": "r²SCAN", "starting_structure": "a calculated one from the Alexandria database"}, "ground_state": {"method": "r²SCAN", "program": "our DFT code", "energy_above_hull_meV_per_atom": 5, "magnetic_order": "none"}, "notes_on_the_results": {"notes": ["Charges from +2 to 0 were calculated, in a supercell of 48 atoms whose images lie 10.8 Å apart. There, at one mean-value k-point, away from Γ, VASP relaxed ten defect structures with PBEsol, and then, with r²SCAN, the best at each charge that the defect held. A relaxation stops, often at its first step in the second functional, once it is predicted to gain under 4 meV more in the first or 8 meV in the second, and that gain is counted. One that runs out of steps may have up to 50 meV left. The size correction (after Kumagai and Oba) uses a static permittivity of 8.4. Of two sites it is on the one that is lowest at a charge of +2, by 0.05 eV in PBEsol. Its other charges were started only there, and on another site its levels may differ.", "As the Fermi level rises through the gap, the defect's charge seems to go from +2 to 0. (+2/0) isn't settled: at a charge of +1, the study in r²SCAN, with self-interaction taken out, traps its electron, and the hybrid binds it less than that study does, and by under 0.6 eV if at all, on a structure from that study. Whatever that state's energy, the charges +2 and 0 cross 1.58 eV above the valence-band top and 0.35 eV below the conduction-band bottom. The charge of 0 may not be stable at all, since the state at a charge of +1 may lie lower. No negative state was found to be stable in the gap.", "Counting from the valence-band top, the study from r²SCAN's energies, in the same gap, has (+2/+1) at 1.22 eV; (+1/0) unsettled at 1.74 eV. That study's energy at a charge of +1 isn't plain r²SCAN's, whose self-interaction tends to spread a carrier. The trapped electron's energy is taken from its orbital, as calculated in the same structure without that carrier. Not all of that study's levels are settled.", "At a charge of +2, it has 4 S at 2.60 Å, where Ag had 4 S at 2.57 Å. At a charge of 0, it has 4 S at 2.42 to 2.61 Å, where Ag had 4 S at 2.57 Å, and lies 0.4 Å off the site, and one S atom has moved 0.8 Å towards the defect's site.", "With self-interaction taken out, the study in r²SCAN traps an electron 0.71 eV from the conduction-band bottom, at a charge of +1. Methods can differ by half an eV or more on such a carrier, even on one structure.", "The 4f electrons of Tm are held in the core, so any band edge, level or trapping that they would bring is left out. No run was made at a negative charge, since the search stops where PBEsol shows no level of the defect's own for more electrons, so such a state isn't ruled out.", "These further numbers aren't settled. A state at a charge of +1 isn't counted, since a carrier is bound less than in r²SCAN with its self-interaction taken out. If it is counted, then by HSE06's own states, at +2, +1 and 0, the metastable (+2/+1) lies 0.31 eV below the conduction-band bottom."]}, "run_times": {"this_property": ["Our DFT code, r²SCAN single point (8 atoms, 4×4×4 k-mesh): 9 s on 4 vCPUs (Intel Xeon).", "Our DFT code, HSE06 single point (8 atoms, 75 k-points): 37 s on 16 vCPUs (AMD EPYC).", "Our DFT code, r²SCAN single point with band energies (8 atoms, 5×5×5 k-mesh, bands at 4 k-points): 8 s on 4 vCPUs (AMD EPYC).", "Our DFT code, r²SCAN DFPT Γ-point phonons, permittivity and Born charges with their ground state (8 atoms, 128 k-points, further k-points of its own for the field's response): 54 s on 16 vCPUs (AMD EPYC).", "pydefect, finite-size charge corrections, 15 runs: 2 to 5 s each on 4 vCPUs, summing to 45 s.", "Its runs, timed or not, include those on the perfect crystal, and the semilocal search for the defect's structures."]}}